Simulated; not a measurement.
{"formula": "Mo3Rh3Pd2", "space_group": "Immm", "property": "optical response and colour of a metal", "method": {"name": "r²SCAN", "program": "dft", "known_error": "In our tests on 21 metals, its reflectance near 633 nm missed the measured one by 4 percentage points in the median, but by 19 to 28 in copper, TiN and AuAl₂, and in an earlier test by 38 in VN."}, "notes": ["The spectrum is that of independent particles, without local fields or spin–orbit coupling. The free electrons' damping isn't calculated, but taken as 0.1 eV. The transitions between bands are smeared by 0.1 eV, and their lifetimes, which would smooth peaks and dips, are left out.", "A reflectance is a flat surface's at normal incidence, and the colour is that of its mirror reflection in daylight. They and ε are means over polarisations. The film is free-standing and has that mean ε, and the sunlight is AM1.5G. The sphere is far smaller than the wavelength, and a value for a range is a mean over photon energy.", "The lowest plasmon is taken as the first energy at which ε₁ rises through zero with an ε₂ under 2, or under 5 if that zero is sharp. The strongest peak of energy loss can lie far higher. Over 8 eV ε₁ often grazes zero, so the plasmon can be many eV wide, and another zero could have counted. Its energy hasn't been tested against measurement."], "structure": {"cell": {"a": 3.844, "b": 3.863, "c": 15.691}, "sites": [["Mo", "2a", 0, 0, 0], ["Mo", "4j", 0.5, 0, 0.1231], ["Rh", "2c", 0.5, 0.5, 0], ["Rh", "4j", 0.5, 0, 0.3803], ["Pd", "4i", 0, 0, 0.251]], "relaxed_in": "r²SCAN", "starting_structure": "a calculated one from the Alexandria database"}, "values": {"unscreened_plasma_energy_of_free_electrons_eV": 5.2, "least_unscreened_plasma_energy_over_polarisations_eV": 3.86, "polarisation_of_plasmon_and_onset": "along a", "lowest_plasmon_eV": 9.86, "interband_onset_eV": null, "reflectance_percent": {"450 nm": 70, "550 nm": 70, "633 nm": 69, "650 nm": 69}, "permittivity_at_633_nm": {"ε1": -7.8, "ε2": 50}, "interband_ε2": {"0.5 eV": 91, "0.75 eV": 82, "1 eV": 75, "1.25 eV": 55, "1.5 eV": 50, "2 eV": 48, "3 eV": 26, "5 eV": 7.9}, "plasmonic_quality_−ε1/ε2_at_633_nm": 0.16, "colour_CIELAB": {"L*": 87, "a*": 0, "b*": 0, "C*": 0}, "sunlight_absorbed_by_an_opaque_piece_percent": 29, "daylight_through_a_10_nm_film_percent": 8, "width_of_hyperbolic_range_eV": 0.0, "absorption_of_a_small_sphere_in_water_um2_per_um3": {"400 to 700 nm": 6.9, "700 to 1350 nm": 2.6}, "mean_interband_ε2_from_800_to_2500_nm": 69}, "ground_state": {"method": "r²SCAN", "program": "dft", "energy_above_hull_meV_per_atom": 62, "magnetic_order": "none"}, "notes_on_the_results": {"notes": ["The free electrons' plasma energy is 5.20 eV (5.8 along a, 5.7 along b and 3.9 along c). The plasmon is given for light polarised along a, where the crystal conducts best. That polarisation's ε₁ first rises through zero at 1.43 eV, but with an ε₂ of 46 that is too damped to count as a plasmon. The lowest zero that is sharp, or has little loss, is the plasmon at 9.86 eV.", "For light polarised along a, the ε₂ of the transitions between bands is already over 1 at 0.3 eV, the lowest energy that is looked at, so no onset is given. A clear window, in which it stays under 1 just above the plasmon, is looked for only where the plasmon lies under 5 eV.", "At 633 nm, depending on the polarisation, it reflects 71% along a, 65% along b and 71% along c, a contrast of 6 points.", "The absorption of a small sphere of it in water has no strong, clear peak between 0.5 and 5 eV, but rises to 48 μm² per μm³ by 5 eV. The sphere's plasmon needs ε₁ near −3.5 and a small ε₂.", "From 0.43 eV to 0.97 eV, ε₁ is negative for one polarisation and positive for another, and that is the widest of several such stretches. But to count as hyperbolic it has to be larger in size than ε₂ in both, and no such range is 0.05 eV wide. Within that stretch it comes nearest at 0.60 eV, where ε is −66 + 107i along a, −54 + 83i along b and 36 + 107i along c."]}, "run_times": {"this_property": ["r²SCAN single point with independent-particle optics (8 atoms, 512 k-points, 144 bands, k·p interpolation between the k-points): 3.1 min on 4 vCPUs (AMD EPYC)."]}}